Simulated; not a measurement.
{"formula": "CuInO2", "space_group": "P6_3/mmc", "property": "point defect", "of": {"defect": "Cu vacancy"}, "method": {"name": "r²SCAN supercell at one k-point, searched from several starting structures in PBEsol, corrected for its size, and set against HSE06's band edges", "program": "VASP 6.6.1, with our DFT code for the band edges and the permittivity, and pydefect 0.10.1 for the correction"}, "notes": ["Charges from +1 to −1 were calculated, in a supercell of 72 atoms whose images lie 9.9 Å apart. There, at one mean-value k-point, away from Γ, VASP relaxed nine defect structures with PBEsol, and then, with r²SCAN, the best at each charge that the defect held. A relaxation stops, often at its first step in the second functional, once it is predicted to gain under 4 meV more in the first or 8 meV in the second, and that gain is counted. One that runs out of steps may have up to 50 meV left. The size correction (after Kumagai and Oba) uses a static permittivity of 6.7 to 9.0 by axis.", "O₂ is taken as no richer than at 1000 K and 1 bar, and all else is at 0 K.", "The remaining notes are on the crystal's structure and ground state.", "r²SCAN binds monovalent Cu in oxides too weakly against divalent Cu and the metal, by about 0.1 eV for each Cu atom in our test against measurement. So it makes Cu₂O unstable against CuO and Cu, though the real one is stable.", "r²SCAN puts Cu's and Ag's filled d levels too high, so such a compound's gap is typically 0.8 to 1.5 eV too narrow, and can close."], "caution": "Some of these results are doubtful; see the notes after them.", "values": {"host_band_gap_eV": 1.68, "stable_charges": [0, -1], "transition_levels": [{"charges": "0/-1", "above_valence_band_eV": 0.1, "below_conduction_band_eV": 1.58, "kind": "probably a shallow acceptor"}], "formation_energy_with_fermi_level_at_valence_band_top_eV": {"0": 2.03, "-1": 2.13}, "formation_energy_with_fermi_level_in_mid_gap_eV": 1.29, "growth_for_these_energies": {"favours_the_defect": "most", "chemical_potentials_from_elements_at_0_K_eV": {"Cu": 0.0}, "in_equilibrium_with": ["the phases into which the crystal would decompose, in its place", "elemental Cu"]}, "unpaired_electrons": {"0": 1, "-1": 0}}, "structure": {"cell": {"a": 3.307, "c": 11.545}, "sites": [["Cu", "2c", "1/3", "2/3", 0.25], ["In", "2a", 0, 0, 0], ["O", "4f", "1/3", "2/3", 0.0916]], "relaxed_in": "r²SCAN", "starting_structure": "a calculated one from the Open Quantum Materials Database"}, "ground_state": {"method": "r²SCAN", "program": "our DFT code", "energy_above_hull_meV_per_atom": 21, "magnetic_order": "none"}, "notes_on_the_results": {"notes": ["Aligned by the mean electrostatic potential, HSE06's valence-band top lies 0.79 eV below r²SCAN's, and its conduction-band bottom 0.20 eV above r²SCAN's, whose gap is 0.69 eV with the supercell's settings. Unless it is said below, a deep level stays put while those edges move, so its depth changes by that edge's shift.", "At a charge of 0 the hole has a wide orbital made of the band's own states, so that hole's energy is counted from the valence-band top, and moves with it from r²SCAN to HSE06.", "At a charge of −1, its 2 nearest O (at first 1.83 Å away) move about 0.05 Å outwards. At a charge of 0, with one unpaired electron, its 2 nearest O (at first 1.83 Å away) move about 0.05 Å outwards.", "These energies put the crystal 21 meV per atom above its competing phases of other formulas, which is within the functional's error, so it is taken as level with them, which narrows the chemical potentials' range or fixes them.", "With the Fermi level at the valence-band top, the formation energy is 5.11 eV at a charge of +1. By these runs that charge is never stable, and in a larger cell the defect may not keep it.", "The level (0/−1) is probably shallow, since nearly all of its depth is the correction for the cell's size."], "on_the_method": {"known_error": "This sort of defect wasn't checked systematically, but donors' levels deeper than 0.1 eV were 0.4 eV from measured ones on average, and anion vacancies' 0.6 eV; formation energies were 0.5 eV off for Schottky and Frenkel pairs, nearly all in halides, and a like calculation of neutral oxygen vacancies was 0.8 eV off."}}, "run_times": {"this_property": ["Our DFT code, r²SCAN single point (8 atoms, 98 k-points): 5 s on 4 vCPUs (AMD EPYC).", "Our DFT code, HSE06 single point with band energies (8 atoms, 192 k-points, bands at 2 k-points): 37 s on 16 vCPUs (AMD EPYC).", "Our DFT code, r²SCAN single point with band energies (8 atoms, 243 k-points, bands at 4 k-points): 5 s on 4 vCPUs (AMD EPYC).", "Our DFT code, r²SCAN DFPT Γ-point phonons, permittivity and Born charges with their ground state (8 atoms, 300 k-points, further k-points of its own for the field's response): 36 s on 16 vCPUs (AMD EPYC).", "pydefect, finite-size charge corrections, 8 runs: 2 s each on 4 vCPUs, summing to 16 s.", "Its runs, timed or not, include those on the perfect crystal, and any on an element, but not those behind its hull of competing phases."]}}